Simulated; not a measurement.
{"formula": "Sr2CdSnCl8", "space_group": "P2/m", "property": "Bader charges", "method": {"name": "r²SCAN+rVV10, with Bader's analysis of the density", "program": "our DFT code", "known_error": "In our tests on over 100 crystals, our DFT code's and VASP's mean charges of an element differed by 0.01 e in the median, and by about 0.3 e at most, in perchlorates, where our DFT code's match a calculation with all the electrons."}, "notes": ["Sites are numbered by element in the order of the structure's list, and are given only where an element's atoms differ by 0.05 e or more.", "A Bader charge is not an oxidation state: in a salt it's usually smaller, and in an alloy it also counts how the atoms share the space.", "Our own script averages the atoms' charges, and gives any maximum of the density on a bond between two like atoms of a non-metal or metalloid to those atoms.", "The values leave out spin–orbit coupling.", "The remaining notes are on the crystal's structure and ground state.", "The gap of a halide in r²SCAN+rVV10 is typically 25 to 35% too narrow, by our tests."], "values": {"mean_charges_e": {"Sr": 1.63, "Cd": 1.26, "Sn": 1.38, "Cl": -0.74}, "charges_of_unlike_sites_e": {"Cl1": -0.75, "Cl2": -0.77, "Cl3": -0.71}, "mean_basin_volumes_Å3": {"Sr": 18.8, "Cd": 16.2, "Sn": 23.0, "Cl": 33.9}}, "structure": {"cell": {"a": 6.34, "b": 8.587, "c": 6.481, "beta": 90.55}, "sites": [["Sr", "2i", 0, 0.2434, 0], ["Cd", "1g", 0.5, 0, 0.5], ["Sn", "1h", 0.5, 0.5, 0.5], ["Cl", "2m", 0.2616, 0, 0.165], ["Cl", "2n", 0.2497, 0.5, 0.1426], ["Cl", "4o", 0.2678, 0.2336, 0.641]], "relaxed_in": "r²SCAN+rVV10", "starting_structure": "a calculated one from the Alexandria database"}, "ground_state": {"method": "r²SCAN+rVV10", "program": "our DFT code", "energy_above_hull_meV_per_atom": 75, "magnetic_order": "none"}, "run_times": {"this_property": ["Our DFT code, r²SCAN+rVV10 single point with Bader charges (12 atoms, 96 k-points): 13 s on 16 vCPUs (Intel Xeon)."]}}